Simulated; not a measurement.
{"formula": "V2O5", "space_group": "Fdd2", "property": "Pockels effect", "method": {"name": "r²SCAN perturbation theory for χ⁽²⁾, the Raman tensors, the Born charges and the vibrations at Γ, in a clamped cell at 0 K and at low optical frequency", "program": "The DFT code, with our own scripts for combining those by Veithen, Gonze and Ghosez's formula", "known_error": "In our tests on ten bulk crystals with gaps over 1.5 eV in r²SCAN, a main entry was typically 16% from the measured one and 0.6 to 1.3 times it, but three or four times off against films of AlN and GaN, and other entries were rougher."}, "notes": ["r is in Voigt's notation, with x, y and z along a, b and c. Symmetry gives the entries that aren't listed, and all change sign in the inverted crystal.", "Each largest value is over all polarisations of the light and directions of the field. The field's sense, which isn't given, is the one that makes r positive, and its parts' signs follow that.", "A field E changes the refractive index n by −n³rE/2.", "The remaining notes are on the crystal's structure and ground state.", "In our tests on thirteen oxides of pentavalent V, the gap in r²SCAN was from 13% narrower than the measured one to 30% wider, and more often wider."], "caution": "The crystal's structure or ground state is in some doubt; see the notes after the results.", "values": {"largest_r_pm_per_V": 5.68, "largest_n3r_pm_per_V": 28.5, "largest_n3r_over_the_permittivity_along_the_field_pm_per_V": 5.56, "of_the_largest_r": {"light_polarised": "at θ = 40° from z and φ = 90° from x", "field": "at θ = 57° from z and φ = 90° from x", "electrons_part_pm_per_V": 2.79, "ions_part_pm_per_V": 2.89, "clamped_permittivity_along_the_field": 6.05, "vibrations_that_give_most": [{"frequency_cm-1": 679, "part_pm_per_V": 2.23, "kinetic_energy": "76% on O and 24% on V"}, {"frequency_cm-1": 682, "part_pm_per_V": 0.59, "kinetic_energy": "78% on O and 22% on V"}]}, "of_the_largest_n3r": {"light_polarised": "at θ = 50° from z and φ = 90° from x", "field": "at θ = 61° from z and φ = 90° from x", "refractive_index": 1.739, "r_pm_per_V": 5.43, "electrons_part_pm_per_V": 2.67, "ions_part_pm_per_V": 2.76, "vibrations_that_give_most": [{"frequency_cm-1": 679, "part_pm_per_V": 2.32, "kinetic_energy": "76% on O and 24% on V"}, {"frequency_cm-1": 682, "part_pm_per_V": 0.37, "kinetic_energy": "78% on O and 22% on V"}]}, "of_the_largest_n3r_over_the_permittivity": {"light_polarised": "at θ = 46° from z and φ = 90° from x", "field": "at θ = 26° from z and φ = 90° from x", "refractive_index": 1.714, "r_pm_per_V": 4.67, "electrons_part_pm_per_V": 2.59, "ions_part_pm_per_V": 2.07, "clamped_permittivity_along_the_field": 4.22, "vibrations_that_give_most": [{"frequency_cm-1": 679, "part_pm_per_V": 1.18, "kinetic_energy": "76% on O and 24% on V"}, {"frequency_cm-1": 682, "part_pm_per_V": 0.82, "kinetic_energy": "78% on O and 22% on V"}]}, "r_pm_per_V": {"r42": -4.83, "r33": -4.19, "r51": -3.81, "r23": -1.56, "r13": -0.98}, "electrons_parts_pm_per_V": {"r42": -2.09, "r33": -2.28, "r51": -1.45, "r23": -1.48, "r13": -1.08}, "ions_parts_pm_per_V": {"r42": -2.75, "r33": -1.9, "r51": -2.36, "r23": -0.08, "r13": 0.1}, "refractive_indices_for_light_polarised": {"along a": 1.827, "along b": 1.879, "along c": 1.581}}, "measured": ["Measured on V2O5 (Pmmn): refractive index 2.42."], "structure": {"cell": {"a": 10.146, "b": 19.975, "c": 5.525}, "sites": [["V", "16b", 0.0423, 0.0802, 0], ["O", "8a", 0, 0, 0.1127], ["O", "16b", 0.1018, 0.372, 0.4539], ["O", "16b", 0.1345, 0.3213, 0.0006]], "relaxed_in": "r²SCAN", "starting_structure": "a calculated one from the Alexandria database"}, "ground_state": {"method": "r²SCAN", "program": "dft", "energy_above_hull_meV_per_atom": 52, "magnetic_order": "none"}, "notes_on_the_results": {"notes": ["The electrons' response keeps r²SCAN's own gap, which is about 3.3 eV on its k-mesh, though a mesh can miss the band edges. The cell is clamped, as above its acoustic resonances, so the part that a piezoelectric strain adds is left out.", "The remaining notes are on the crystal's structure and ground state.", "The crystal lies 52 meV per atom above another structure of this formula, one from our own calculations in space group P4/n.", "Another structure of this formula, a measured one (COD 2020756) in space group Pmmn, lies 40 meV per atom below the crystal."]}, "run_times": {"this_property": ["r²SCAN DFPT Raman tensors and χ⁽²⁾ with their ground state (14 atoms, 3×3×3 k-mesh, 4×4×4 k-mesh for the density and further k-points of its own for the field's response): 30 s on 16 vCPUs (AMD EPYC).", "r²SCAN DFPT Γ-point phonons, permittivity and Born charges with their ground state (14 atoms, 48 k-points, further k-points of its own for the field's response): 34 s on 16 vCPUs (AMD EPYC).", "Together these used 17 vCPU-minutes."]}}